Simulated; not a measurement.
{"formula": "NbOCl3", "space_group": "P4_2/mnm", "property": "Bader charges", "method": {"name": "r²SCAN+rVV10, with Bader's analysis of the density", "program": "our DFT code", "known_error": "In our tests on over 100 crystals, our DFT code's and VASP's mean charges of an element differed by 0.01 e in the median, and by about 0.3 e at most, in perchlorates, where our DFT code's match a calculation with all the electrons."}, "notes": ["Sites are numbered by element in the order of the structure's list, and are given only where an element's atoms differ by 0.05 e or more.", "A Bader charge is not an oxidation state: in a salt it's usually smaller, and in an alloy it also counts how the atoms share the space.", "Our own script averages the atoms' charges, and gives any maximum of the density on a bond between two like atoms of a non-metal or metalloid to those atoms.", "The remaining notes are on the crystal's structure and ground state.", "A measured crystal that otherwise matches it is reported with a distortion to a lower symmetry, which the calculated one lacks.", "The gap of a halide in r²SCAN+rVV10 is typically 25 to 35% too narrow, by our tests."], "caution": "The crystal's structure or ground state is in some doubt; see the notes after the results.", "values": {"mean_charges_e": {"Nb": 2.62, "O": -1.1, "Cl": -0.51}, "charges_of_unlike_sites_e": {"Cl1": -0.59, "Cl2": -0.47}, "mean_basin_volumes_Å3": {"Nb": 10.3, "O": 14.4, "Cl": 29.4}}, "structure": {"cell": {"a": 10.909, "c": 3.789}, "sites": [["Nb", "4f", 0.1273, 0.1273, 0], ["O", "4g", 0.3879, 0.6121, 0], ["Cl", "4g", 0.1069, 0.8931, 0], ["Cl", "8i", 0.108, 0.3352, 0]], "relaxed_in": "r²SCAN+rVV10", "starting_structure": "a calculated one from the Materials Project"}, "ground_state": {"method": "r²SCAN+rVV10", "program": "our DFT code", "energy_above_hull_meV_per_atom": 5, "magnetic_order": "none"}, "notes_on_the_results": {"notes": ["The remaining notes are on the crystal's structure and ground state.", "The crystal lies 5 meV per atom above another structure of this formula, a measured one (COD 1535257) in space group P-42_1m."]}, "run_times": {"this_property": ["Our DFT code, r²SCAN+rVV10 single point with Bader charges (20 atoms, 80 k-points): 36 s on 4 vCPUs (AMD EPYC)."]}}